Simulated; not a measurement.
{"material": "monolayer WSSe (Se side down) on Pt(111)", "family": "contacts to monolayer semiconductors", "design": {"channel": "Se-down-WSSe", "contact": "Pt", "face": null}, "system": "monolayer WSSe (Se side down) on Pt(111)", "channel": "WSSe (Se side down)", "contact": "Pt", "contact_structure": "fcc", "contact_face": "(111)", "method": "One unstrained sheet on a slab of the contact, relaxed in r²SCAN+rVV10 by our DFT code, with 0.1 eV of Gaussian smearing, from a structure that the learned potential PET-MAD had chosen and relaxed. The free sheet's HSE06 band edges, with spin–orbit shifts from r²SCAN in VASP, are placed by the electrostatic potential at the sheet's innermost atoms. The values are the cells' weighted mean.", "check_against_measurements": {"summary": "Against published spectra of 18 monolayers on clean conductors (such as those of Bruix et al.), hole barriers were 0.20 eV off (root mean square, and 0.64 at worst), and the change from one channel to another 0.13 eV off, while three monolayer transistors' electron barriers (Xing et al. and Liu et al.) were 0.16 to 0.63 eV under the calculated ones. The change from one contact to another is much less sure: in those spectra it was 0.23 eV off, no better than predicting no change (0.20), and in devices, mostly of thicker flakes that were calculated as one sheet, it was 0.34 eV off against 0.42, a gain that rests on one laboratory's series, with only 5 of 14 large calculated changes measured at half their size or more. One more measured contact gave no result, as its relaxation didn't settle. A later comparison, with one spectrum each of MoSSe, WSSe, PtTe₂, phosphorene, arsenene and PbI₂ (such as that of Sakano et al.), was worse: their hole barriers were 0.38 eV off (0.73 for phosphorene), and a change of channel 0.41 eV, against 0.73 for predicting none. Beyond those, only the dichalcogenides of Mo and W, PtSe₂, InSe and GaSe were compared. The other properties, the metallic compounds and most of the other contacts weren't.", "properties": {"electron barrier": {"bar": "missed, with an error of 0.23 eV in a change of contact in spectra, against 0.20 for predicting no change, though it met the bar in devices and, over all the spectra, for a change of channel", "least_change_taken_as_resolved": "0.45 eV"}, "hole barrier": {"bar": "missed, with an error of 0.23 eV in a change of contact in spectra, against 0.20 for predicting no change, though it met the bar in devices and, over all the spectra, for a change of channel", "least_change_taken_as_resolved": "0.45 eV"}}, "failed": {"a barrier's change between two contacts, against spectra": "an error in a change of 0.23 eV, against a bar of 0.40 and 0.20 for predicting no change, though it beat that against devices"}}, "limits": "This is an ideal, clean and static contact to an undoped sheet, unlike a metal that is evaporated straight onto one. The free sheet's edges are moved rigidly, which leaves out the contact's screening of the gap and the mixing of their states. Barriers read from transistors can be far lower. Only pure Fe, Co and Ni have spin, and no charge density wave is looked for. The sheet can shift one thin slab's work function by up to about 0.3 eV.", "notes": ["its edges are moved with the potential at its middle, so once carriers enter a band that lies on one side, the barriers can be off by about 0.3 eV"], "caution": "Some of these results are doubtful; see the notes after them.", "definitions": "The electron barrier is the sheet's conduction edge less the Fermi level, and the hole barrier the Fermi level less its valence edge. The spacing is between the two facing planes of atoms. The work of separation parts the two without letting either relax.", "free_sheet": {"structure": "Janus 2H", "lattice_A": [3.233, 3.233], "ionisation_energy_eV": 5.216, "electron_affinity_eV": 3.286}, "values": {"electron_barrier_eV": 1.31, "hole_barrier_eV": 0.62, "work_function_of_slab_underside_eV": 5.802, "vacuum_level_change_on_adding_sheet_eV": -0.502, "rigid_work_of_separation_J_per_m2": 0.912, "spacing_between_outer_planes_A": 2.606}, "cells": [{"contact_thickness": "4 planes", "contact_strains": [0.0088, 0.0088], "area_A2": 27.16, "weight": 0.5, "values": {"electron_barrier_eV": 1.319, "hole_barrier_eV": 0.611, "work_function_of_slab_underside_eV": 5.813, "vacuum_level_change_on_adding_sheet_eV": -0.508, "rigid_work_of_separation_J_per_m2": 0.909, "spacing_between_outer_planes_A": 2.626}, "largest_force_eV_per_A": 0.006, "structure_from_learned_potential": {"cell_A": [[0.0, 5.6, 0.0], [-4.849, -2.8, 0.0], [0.0, 0.0, 26.574]], "symbols": ["W", "S", "Se", "W", "S", "Se", "W", "S", "Se", "Pt", "Pt", "Pt", "Pt", "Pt", "Pt", "Pt", "Pt", "Pt", "Pt", "Pt", "Pt", "Pt", "Pt", "Pt", "Pt"], "positions_A": [[-6.43, 1.838, 18.04], [-6.438, 3.703, 19.574], [-6.444, 3.706, 16.333], [-3.207, 1.837, 18.04], [-3.199, 3.702, 19.574], [-3.192, 3.708, 16.335], [-4.819, 4.629, 18.04], [-4.818, 6.498, 19.574], [-4.82, 6.487, 16.335], [-0.001, 2.835, 13.806], [-2.396, 1.38, 13.797], [-0.004, -0.001, 13.76], [-2.458, -1.42, 13.804], [-4.041, 1.4, 11.519], [-1.616, 2.8, 11.519], [-4.041, -1.4, 11.519], [-1.616, 0.0, 11.519], [-3.233, 2.8, 9.279], [-0.808, 4.2, 9.279], [-3.233, 0.0, 9.279], [-0.808, 1.4, 9.279], [-2.425, -1.4, 7.0], [0.0, 0.0, 7.0], [-2.425, 1.4, 7.0], [0.0, 2.8, 7.0]]}, "structure_after_dft": {"cell_A": [[0.0, 5.6, 0.0], [-4.849, -2.8, 0.0], [0.0, 0.0, 26.574]], "symbols": ["W", "S", "Se", "W", "S", "Se", "W", "S", "Se", "Pt", "Pt", "Pt", "Pt", "Pt", "Pt", "Pt", "Pt", "Pt", "Pt", "Pt", "Pt", "Pt", "Pt", "Pt", "Pt"], "positions_A": [[-6.432, 1.835, 18.094], [-6.436, 3.702, 19.623], [-6.445, 3.706, 16.385], [-3.202, 1.834, 18.093], [-3.198, 3.701, 19.622], [-3.188, 3.71, 16.385], [-4.817, 4.631, 18.094], [-4.816, 6.497, 19.622], [-4.818, 6.483, 16.384], [-0.001, 2.843, 13.78], [-2.391, 1.382, 13.768], [-0.002, 0.003, 13.711], [-2.461, -1.419, 13.777], [-4.041, 1.4, 11.477], [-1.616, 2.8, 11.477], [-4.041, -1.4, 11.477], [-1.616, 0.0, 11.477], [-3.233, 2.8, 9.257], [-0.808, 4.2, 9.257], [-3.233, 0.0, 9.257], [-0.808, 1.4, 9.257], [-2.425, -1.4, 6.99], [0.0, 0.0, 6.99], [-2.425, 1.4, 6.99], [0.0, 2.8, 6.99]]}}, {"contact_thickness": "5 planes", "contact_strains": [0.0088, 0.0088], "area_A2": 27.16, "weight": 0.5, "values": {"electron_barrier_eV": 1.301, "hole_barrier_eV": 0.629, "work_function_of_slab_underside_eV": 5.791, "vacuum_level_change_on_adding_sheet_eV": -0.496, "rigid_work_of_separation_J_per_m2": 0.915, "spacing_between_outer_planes_A": 2.586}, "largest_force_eV_per_A": 0.006, "structure_from_learned_potential": {"cell_A": [[0.0, 5.6, 0.0], [-4.849, -2.8, 0.0], [0.0, 0.0, 28.841]], "symbols": ["W", "S", "Se", "W", "S", "Se", "W", "S", "Se", "Pt", "Pt", "Pt", "Pt", "Pt", "Pt", "Pt", "Pt", "Pt", "Pt", "Pt", "Pt", "Pt", "Pt", "Pt", "Pt", "Pt", "Pt", "Pt", "Pt"], "positions_A": [[-4.826, 1.838, 20.307], [-4.825, 3.707, 21.841], [-4.827, 3.697, 18.602], [-1.587, 1.846, 20.307], [-1.595, 3.712, 21.841], [-1.602, 3.715, 18.6], [-3.214, 4.646, 20.307], [-3.206, 6.512, 21.841], [-3.199, 6.516, 18.602], [-0.003, 2.798, 16.028], [-2.459, 1.379, 16.073], [-0.001, 0.036, 16.073], [-2.395, -1.421, 16.068], [-4.041, 1.4, 13.78], [-1.616, 2.8, 13.78], [-4.041, -1.4, 13.78], [-1.616, 0.0, 13.78], [-3.233, 2.8, 11.531], [-0.808, 4.2, 11.531], [-3.233, 0.0, 11.531], [-0.808, 1.4, 11.531], [-2.425, -1.4, 9.285], [0.0, 0.0, 9.285], [-2.425, 1.4, 9.285], [0.0, 2.8, 9.285], [-1.616, 0.0, 7.0], [-4.041, -1.4, 7.0], [-1.616, 2.8, 7.0], [-4.041, 1.4, 7.0]]}, "structure_after_dft": {"cell_A": [[0.0, 5.6, 0.0], [-4.849, -2.8, 0.0], [0.0, 0.0, 28.841]], "symbols": ["W", "S", "Se", "W", "S", "Se", "W", "S", "Se", "Pt", "Pt", "Pt", "Pt", "Pt", "Pt", "Pt", "Pt", "Pt", "Pt", "Pt", "Pt", "Pt", "Pt", "Pt", "Pt", "Pt", "Pt", "Pt", "Pt"], "positions_A": [[-4.824, 1.841, 20.322], [-4.824, 3.708, 21.851], [-4.825, 3.695, 18.611], [-1.589, 1.845, 20.322], [-1.594, 3.712, 21.852], [-1.603, 3.717, 18.611], [-3.209, 4.644, 20.321], [-3.205, 6.511, 21.851], [-3.195, 6.519, 18.611], [-0.001, 2.801, 15.985], [-2.458, 1.382, 16.039], [-0.0, 0.038, 16.041], [-2.394, -1.418, 16.033], [-4.041, 1.4, 13.739], [-1.616, 2.8, 13.739], [-4.041, -1.4, 13.739], [-1.616, 0.0, 13.739], [-3.233, 2.8, 11.524], [-0.808, 4.2, 11.524], [-3.233, 0.0, 11.524], [-0.808, 1.4, 11.524], [-2.425, -1.4, 9.303], [0.0, 0.0, 9.303], [-2.425, 1.4, 9.303], [0.0, 2.8, 9.303], [-1.616, 0.0, 7.027], [-4.041, -1.4, 7.027], [-1.616, 2.8, 7.027], [-4.041, 1.4, 7.027]]}}], "notes_on_the_results": {"notes": ["the sheet is polar, so its ionisation energy and affinity are those of the side that faces the contact; on the free sheet's far side the vacuum level differs from that side's by +0.71 eV, in r²SCAN", "some of the sheet's atoms lie about a bond's length from the contact's, so mixed states may lie in its gap"]}, "run_times": ["starting structure from the learned potential PET-MAD, 2 runs (25 to 29 atoms): 29 to 31 s each on 16 vCPUs (AMD EPYC).", "r²SCAN+rVV10 relaxation in our DFT code, 2 runs (25 to 29 atoms): 70 to 103 s each on 16 vCPUs (AMD EPYC).", "r²SCAN+rVV10 single point in our DFT code, 2 runs (25 to 29 atoms): 90 to 96 s each on 16 vCPUs (AMD EPYC).", "r²SCAN+rVV10 single points on the whole and its two parts in our DFT code, 2 runs (25 to 29 atoms): 53 to 67 s each on 16 vCPUs (AMD EPYC)."]}